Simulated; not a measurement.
{"formula": "Rb2SrPbCl6", "space_group": "P2_1/c", "property": "band gap", "method": {"name": "HSE06, without phonons or spin–orbit coupling, but for the values that name the coupling", "program": "dft", "known_error": "In our tests on ten halides of Tl or Pb, HSE06 without spin–orbit coupling missed the measured gap by 0.3 eV on average, either way."}, "notes": ["The change that spin–orbit coupling makes to the gap is from HSE06 made self-consistent with it.", "In our tests on five halides of Tl or Pb, HSE06's gap with the coupling was 0.4 to 1.0 eV narrower than the measured one.", "Coordinates of k are in the reciprocal axes of the conventional cell."], "structure": {"cell": {"a": 7.468, "b": 8.01, "c": 13.151, "beta": 124.21}, "sites": [["Rb", "4e", 0.2787, 0.0786, 0.7505], ["Sr", "2a", 0, 0, 0], ["Pb", "2d", 0.5, 0, 0.5], ["Cl", "4e", 0.1385, 0.0347, 0.25], ["Cl", "4e", 0.2435, 0.6965, 0.0563], ["Cl", "4e", 0.3674, 0.1947, 0.0557]], "relaxed_in": "r²SCAN+rVV10", "starting_structure": "a calculated one from the Alexandria database"}, "values": {"band_gap_eV": 5.41, "gap_type": "indirect", "valence_top_at": "zone-boundary point k = (0, 0.5, 0.5)", "conduction_bottom_at": "zone-boundary point k = (0.5, 0, 0)", "least_direct_gap_eV": 5.46, "least_direct_gap_at": "zone-boundary point k = (0.5, 0, 0)", "band_gap_with_spin_orbit_eV": 4.54, "least_direct_gap_with_spin_orbit_eV": 4.59}, "ground_state": {"method": "r²SCAN+rVV10", "program": "dft", "energy_above_hull_meV_per_atom": 35, "band_gap_eV": 4.83, "band_gap_with_spin_orbit_eV": 3.96, "magnetic_order": "none"}, "run_times": {"this_property": ["HSE06 single point with band energies, 2 runs (20 atoms, 8 k-points): 37 s (bands at 2 k-points) and 53 s (bands at 7 k-points) on 16 vCPUs (Intel Xeon).", "HSE06+SOC single point with band energies (20 atoms, 8 k-points, bands at 2 k-points): 2.6 min on 32 vCPUs (Intel Xeon).", "Together these used 1.8 vCPU-hours."]}}